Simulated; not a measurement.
{"formula": "C8H6Br4", "space_group": "P-1", "property": "orbital make-up of the electronic states", "method": {"name": "r²SCAN+rVV10, with Löwdin's projections of the states", "program": "our DFT code", "known_error": "In our tests on 61 crystals, our DFT code and VASP agreed within 0.05 eV on a centre and 1 point on a share nine times in ten, but another choice of orbitals often changes a share by 10 to 60% of itself, and typically moves a centre by 0.1 eV, or by 0.3 for an early metal's d and 0.7 for a metal's p."}, "notes": ["Our DFT code projects the states on free atoms' orbitals, made orthogonal by Löwdin's method, and our own script averages over energy, so counts and shares are approximate.", "A shell's centre is the mean energy of the middle 80% of its filled states, over all its element's atoms, and its marks are the means around their 10% and 90% points. Its count includes its share of the bonds, so a formally empty shell has one too.", "Energies are from the valence-band top, and states are counted down to −12 eV, or −17 for C 2p and Br 4p. A shell may have gaps between its marks, so its centre is a mean and needn't be a level. Weight in a distant band can pull a mark far out, and the centre too.", "The shares of the highest filled and the lowest empty state are means over any states that are degenerate with them. Those within 0.3 eV can differ, since a flatter band nearby can outweigh that state.", "The rest of the states lies in shells that aren't named, such as most elements' outer s, or in no orbital, as between the atoms.", "These states are calculated without spin–orbit coupling, which would split Br 4p.", "The remaining notes are on the crystal's structure and ground state.", "In a crystal of molecules, the gap in r²SCAN+rVV10 was typically 35 to 45% narrower than by G₀W₀ in our tests."], "structure": {"cell": {"a": 4.272, "b": 7.339, "c": 8.697, "alpha": 72.47, "beta": 83.65, "gamma": 85.02}, "sites": [["C", "2i", 0.0084, 0.2078, 0.1458], ["C", "2i", 0.2606, 0.0995, 0.074], ["C", "2i", 0.3708, 0.1747, 0.9114], ["C", "2i", 0.3951, 0.9229, 0.1609], ["H", "2i", 0.1393, 0.882, 0.7557], ["H", "2i", 0.1325, 0.6951, 0.9444], ["H", "2i", 0.2688, 0.3109, 0.8416], ["Br", "2i", 0.1925, 0.3783, 0.2484], ["Br", "2i", 0.2559, 0.8096, 0.3812]], "relaxed_in": "r²SCAN+rVV10", "starting_structure": "a measured one from the Crystallography Open Database"}, "values": {"filled_shells": {"C 2p": {"electrons_per_atom": 3.1, "centre_eV": null, "lower_mark_eV": null, "upper_mark_eV": -1.4}, "H 1s": {"electrons_per_atom": 0.7, "centre_eV": -5.84, "lower_mark_eV": -10.4, "upper_mark_eV": -2.9}, "Br 4p": {"electrons_per_atom": 5.1, "centre_eV": -2.03, "lower_mark_eV": -5.2, "upper_mark_eV": -0.8}}, "shares_within_0.3_eV_of_the_valence_band_top_percent": {"Br 4p": 52, "C 2p": 47, "H 1s": 1, "the rest": 1}, "shares_within_0.3_eV_of_the_conduction_band_bottom_percent": {"C 2p": 65, "Br 4p": 25, "H 1s": 1, "the rest": 9}, "shares_of_the_highest_filled_state_percent": {"Br 4p": 59, "C 2p": 41}, "shares_of_the_lowest_empty_state_percent": {"C 2p": 66, "Br 4p": 25, "H 1s": 1, "the rest": 9}}, "ground_state": {"method": "r²SCAN+rVV10", "program": "our DFT code", "energy_above_hull_meV_per_atom": 141, "magnetic_order": "none"}, "notes_on_the_results": {"notes": ["Part of C 2p lies far down, among the s bands, which pull its lower mark down to −12.5 eV, and can pull its centre too, which comes out at −5.65 eV, so neither is given as a value."]}, "run_times": {"this_property": ["Our DFT code, r²SCAN+rVV10 single point with density of states (18 atoms, 72 k-points, 728-point k-mesh for the density of states): 36 s on 16 vCPUs (AMD EPYC)."]}}